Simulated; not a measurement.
{"formula": "ZnTa2N4", "space_group": "Fd-3m", "property": "electric field gradients and quadrupole couplings", "method": {"name": "r²SCAN", "program": "dft", "known_error": "In our tests on 74 crystals, 83 quadrupole couplings of various elements lay typically 10% from the measured ones, and within 25% four times in five, though small ones can be far off."}, "notes": ["The gradients are for atoms at rest. Vzz is the tensor's principal value of largest size. A coupling is the size of eQVzz/h, for the isotope's tabulated quadrupole moment Q (Stone, IAEA, INDC(NDS)-0833, 2021).", "Spin–orbit coupling is left out, which can move the gradients at and beside Ta. In our tests it moved some heavy elements' by next to nothing, and Bi's in Bi₂Se₃ by over half."], "values": {"sites": {"Zn": {"Vzz_1e21_V_per_m2": 0.0}, "Ta": {"Vzz_1e21_V_per_m2": -4.69, "asymmetry": 0.0, "isotope": "181Ta", "quadrupole_coupling_size_MHz": 360, "highest_NQR_line_MHz": 77.0}, "N": {"Vzz_1e21_V_per_m2": 1.35, "asymmetry": 0.0, "Vzz_axis": "along ⟨111⟩ (towards a neighbouring Zn)", "isotope": "14N", "quadrupole_coupling_size_MHz": 0.666, "highest_NQR_line_MHz": 0.5}}}, "structure": {"origin_choice": 2, "cell": {"a": 8.728}, "sites": [["Zn", "8a", 0.125, 0.125, 0.125], ["Ta", "16d", 0.5, 0.5, 0.5], ["N", "32e", 0.2609, 0.2609, 0.2609]], "relaxed_in": "r²SCAN", "starting_structure": "a calculated one from the Alexandria database"}, "ground_state": {"method": "r²SCAN", "program": "dft", "energy_above_hull_meV_per_atom": 30, "magnetic_order": "none"}, "notes_on_the_results": {"notes": ["Among the atoms of N, Vzz lies along 4 different directions.", "By Löwdin's projections, N's p orbital along the axis of Vzz holds 1.46 electrons, and the two across it 1.45 each on average. These counts move charge from anions to cations, so they compare only between sites with like neighbours, and to about 0.03 electron. In our tests an imbalance of under 0.2 electron followed the gradient poorly.", "The remaining notes are on the crystal's structure and ground state.", "At its size, the gap in r²SCAN is typically 20 to 40% too narrow, by our tests, and can be under half the real one."]}, "run_times": {"this_property": ["r²SCAN single point with electric field gradients (14 atoms, 6×6×6 k-mesh): 5 s on 4 vCPUs (AMD EPYC).", "r²SCAN single point (14 atoms, 6×6×6 k-mesh): 7 s on 4 vCPUs (AMD EPYC).", "Together these used 48 vCPU-seconds."]}}